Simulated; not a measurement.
{"formula": "Ta2RhPd6", "space_group": "C2/m", "property": "orbital make-up of the electronic states", "method": {"name": "r²SCAN, with Löwdin's projections of the states", "program": "our DFT code", "known_error": "In our tests on 61 crystals, our DFT code and VASP agreed within 0.05 eV on a centre and 1 point on a share nine times in ten, but another choice of orbitals often changes a share by 10 to 60% of itself, and typically moves a centre by 0.1 eV, or by 0.3 for an early metal's d and 0.7 for a metal's p."}, "notes": ["Our DFT code projects the states on free atoms' orbitals, made orthogonal by Löwdin's method, and our own script averages over energy, so counts and shares are approximate.", "A shell's centre is the mean energy of the middle 80% of its filled states, over all its element's atoms, and its marks are the means around their 10% and 90% points. Its count includes its share of the bonds, so a formally empty shell has one too.", "Energies are from the Fermi level, and states are counted down to −12 eV, or −17 for Ta 5d. A shell may have gaps between its marks, so its centre is a mean and needn't be a level. Weight in a distant band can pull a mark far out, and the centre too.", "Densities of states are of both spins, and are converged to about 5%, except beside narrow peaks and in dips. Those at the Fermi level are averaged over about 0.1 eV, so beside a steep edge they take in its tail.", "The rest of the states lies in shells that aren't named, such as most elements' outer s, or in no orbital, as between the atoms. Most metals' empty p shells aren't projected on, so their neighbours' counts and shares take in part of that weight.", "These states are calculated without spin–orbit coupling, which would split Ta 5d."], "structure": {"cell": {"a": 11.977, "b": 3.841, "c": 6.265, "beta": 108.54}, "sites": [["Ta", "4i", 0.442, 0, 0.6871], ["Rh", "2a", 0, 0, 0], ["Pd", "4i", 0.1044, 0, 0.6624], ["Pd", "4i", 0.2193, 0, 0.3364], ["Pd", "4i", 0.3348, 0, 0.0001]], "relaxed_in": "r²SCAN", "starting_structure": "a calculated one from the Alexandria database"}, "values": {"filled_shells": {"Ta 5d": {"electrons_per_atom": 3.7, "centre_eV": -3.31, "lower_mark_eV": -5.5, "upper_mark_eV": -0.5}, "Rh 4d": {"electrons_per_atom": 8.3, "centre_eV": -2.98, "lower_mark_eV": -5.3, "upper_mark_eV": -0.8}, "Pd 4d": {"electrons_per_atom": 9.2, "centre_eV": -3.34, "lower_mark_eV": -5.3, "upper_mark_eV": -1.3}}, "states_at_the_fermi_level_per_eV_per_atom": 0.5, "mean_states_per_eV_per_atom_in_ranges_from_the_fermi_level": {"−1.5 to 0 eV": 0.82, "−0.3 to 0 eV": 0.61, "0 to 0.3 eV": 0.45, "0 to 1.5 eV": 0.6}, "shares_at_the_fermi_level_percent": {"Pd 4d": 37, "Ta 5d": 31, "Rh 4d": 11, "the rest": 21}, "states_at_the_fermi_level_per_eV_per_atom_of_its_element": {"Ta 5d": 0.69, "Rh 4d": 0.47, "Pd 4d": 0.28}}, "ground_state": {"method": "r²SCAN", "program": "our DFT code", "energy_above_hull_meV_per_atom": 56, "magnetic_order": "none"}, "notes_on_the_results": {"notes": ["Within 1.5 eV of the Fermi level the density of states, per eV and atom and averaged over about 0.1 eV, is highest (1.26) at the lower end of that range. Within 1.5 eV of the Fermi level it is lowest (0.42) at the upper end of that range."]}, "run_times": {"this_property": ["Our DFT code, r²SCAN single point with density of states (9 atoms, 600 k-points, 3,564-point k-mesh for the density of states): 82 s on 16 vCPUs (Intel Xeon)."]}}